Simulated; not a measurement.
{"formula": "PaSBr3", "space_group": "C2/m", "property": "orbital make-up of the electronic states", "method": {"name": "r²SCAN+rVV10, with Löwdin's projections of the states", "program": "our DFT code", "known_error": "In our tests on 61 crystals, our DFT code and VASP agreed within 0.05 eV on a centre and 1 point on a share nine times in ten, but another choice of orbitals often changes a share by 10 to 60% of itself, and typically moves a centre by 0.1 eV, or by 0.3 for an early metal's d and 0.7 for a metal's p."}, "notes": ["Our DFT code projects the states on free atoms' orbitals, made orthogonal by Löwdin's method, and our own script averages over energy, so counts and shares are approximate.", "A shell's centre is the mean energy of the middle 80% of its filled states, over all its element's atoms, and its marks are the means around their 10% and 90% points. Its count includes its share of the bonds, so a formally empty shell has one too.", "Energies are from the valence-band top, and states are counted down to −12 eV, or −17 for Pa 6d, S 3p and Br 4p. A shell may have gaps between its marks, so its centre is a mean and needn't be a level. Weight in a distant band can pull a mark far out, and the centre too.", "In reality the 5f states of Pa are much changed by spin–orbit coupling and by correlation, which are left out, so their figures are only a rough guide.", "The shares of the highest filled and the lowest empty state are means over any states that are degenerate with them. Those within 0.3 eV can differ, since a flatter band nearby can outweigh that state.", "The rest of the states lies in shells that aren't named, such as most elements' outer s, or in no orbital, as between the atoms. Most metals' empty p shells aren't projected on, so their neighbours' counts and shares take in part of that weight.", "The d shell of Pa is wide enough to take in part of the neighbours' states, so its weight in the filled states can be too high.", "These states are calculated without spin–orbit coupling, which would split Br 4p.", "The remaining notes are on the crystal's structure and ground state.", "Few compounds of Pa have been made, so a missing competing phase is likelier than usual.", "Where empty 5f levels set the gap, that in r²SCAN+rVV10 can be far narrower than a hybrid functional's, and we haven't tested it against measurement.", "With spin–orbit coupling a gap in r²SCAN+rVV10 is usually too narrow, so it needn't be nearer the real one than the gap without."], "caution": "The crystal's structure or ground state is in some doubt; see the notes after the results.", "structure": {"cell": {"a": 10.889, "b": 8.76, "c": 8.654, "beta": 133.48}, "sites": [["Pa", "4i", 0.1525, 0, 0.4438], ["S", "4i", 0.1664, 0, 0.7494], ["Br", "4i", 0.2318, 0, 0.2111], ["Br", "8j", 0.0471, 0.3038, 0.2696]], "relaxed_in": "r²SCAN+rVV10", "starting_structure": "a calculated one from the Alexandria database"}, "values": {"filled_shells": {"Pa 6d": {"electrons_per_atom": 2.6, "centre_eV": null, "lower_mark_eV": null, "upper_mark_eV": -1.2}, "Pa 5f": {"electrons_per_atom": 1.7, "centre_eV": -1.19, "lower_mark_eV": -2.7, "upper_mark_eV": -0.3}, "S 3p": {"electrons_per_atom": 4.2, "centre_eV": -1.33, "lower_mark_eV": -3.1, "upper_mark_eV": -0.3}, "Br 4p": {"electrons_per_atom": 5.1, "centre_eV": -1.97, "lower_mark_eV": -3.5, "upper_mark_eV": -0.5}}, "shares_within_0.3_eV_of_the_valence_band_top_percent": {"Br 4p": 53, "S 3p": 34, "Pa 5f": 9, "Pa 6d": 2, "the rest": 2}, "shares_within_0.3_eV_of_the_conduction_band_bottom_percent": {"Pa 5f": 94, "Br 4p": 3, "Pa 6d": 2, "S 3p": 1, "the rest": 1}, "shares_of_the_highest_filled_state_percent": {"Br 4p": 80, "S 3p": 15, "Pa 5f": 3, "Pa 6d": 2, "the rest": 1}, "shares_of_the_lowest_empty_state_percent": {"Pa 5f": 97, "Br 4p": 1, "Pa 6d": 1, "the rest": 1}}, "ground_state": {"method": "r²SCAN+rVV10", "program": "our DFT code", "energy_above_hull_meV_per_atom": 39, "magnetic_order": "none"}, "notes_on_the_results": {"notes": ["Part of Pa 6d lies far down, among the s bands, which pull its lower mark down to −13.2 eV, and can pull its centre too, which comes out at −4.14 eV, so neither is given as a value.", "The remaining notes are on the crystal's structure and ground state.", "The crystal's relaxation moved far from the starting structure."]}, "run_times": {"this_property": ["Our DFT code, r²SCAN+rVV10 single point with density of states (10 atoms, 5×5×5 k-mesh, 10×10×10 k-mesh for the density of states): 52 s on 16 vCPUs (Intel Xeon)."]}}